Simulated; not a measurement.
{"formula": "Ba3In2O5Se", "space_group": "P4/mmm", "property": "lattice thermal conductivity", "of": {"temperature_K": 600}, "method": {"name": "the phonons' Boltzmann equation with three-phonon, four-phonon and isotope scattering, and wave-like tunnelling between branches, on forces from r²SCAN", "program": "The DFT code, phono3py 4.13 and FourPhonon 1.3, with our own scripts for the force constants", "known_error": "In our tests near 300 K, some in PBEsol, crystals that were too anharmonic for this method or had imaginary modes came out at 0.3 to 4 times the measured value."}, "notes": ["The crystal is taken as perfectly ordered, and any mixing of its elements on one kind of site, as in a solid solution, would usually lower the conductivity, and greatly if their masses differ widely.", "An element's sites are numbered in the order in which the structure lists them.", "Wavevectors q are in the reciprocal axes of the conventional cell.", "The remaining notes are on the crystal's structure and ground state.", "The gap of an oxide of Zn, Cd, In or tetravalent Sn in r²SCAN is often half the real one."], "caution": "Some of these results are doubtful; see the notes after them.", "values": {"conductivity_W_per_m_K": null}, "structure": {"cell": {"a": 4.224, "c": 11.701}, "sites": [["Ba", "1a", 0, 0, 0], ["Ba", "2g", 0, 0, 0.3453], ["In", "2h", 0.5, 0.5, 0.1772], ["O", "1c", 0.5, 0.5, 0], ["O", "4i", 0, 0.5, 0.2004], ["Se", "1d", 0.5, 0.5, 0.5]], "relaxed_in": "r²SCAN", "starting_structure": "a calculated one, made by putting other elements into a structure from the Materials Project or the Crystallography Open Database and relaxing it with the learned potential PET-OMat"}, "ground_state": {"method": "r²SCAN", "program": "dft", "energy_above_hull_meV_per_atom": 0, "magnetic_order": "none"}, "notes_on_the_results": {"notes": ["The conductivity isn't settled, since at 600 K the calculated widths of its phonons are on average 34.8% of their frequencies, counting none as over 100%, and we trust this perturbation theory only up to 8%. Without four-phonon scattering, whose calculated rates are unsure once they are so high, the mean width would be 15.9%. The fitted force constants give no imaginary phonon.", "The solution itself came to 0.79 W/(m K), as a mean over directions. That and the figures below may be far off, and count as no values. In our tests, crystals that were too anharmonic mostly came out at 0.4 to 0.9 times their measured conductivities, but CuI at 4 times. The force constants were fitted to the forces in 80 randomly displaced supercells, with Born charges found by perturbation theory with r²SCAN.", "By direction, the solution came to 0.87 W/(m K) in the plane of a and b, and 0.63 along c.", "The heat capacity is 2.11 MJ/(m³ K). In displacements as large as classical thermal motion's, the cubic forces are 24% of the harmonic ones. The strongest bonds set that figure, which says little of a loosely held atom. Over all the modes, most of which carry little heat, the phonons' widths are on average 34.8% of their frequencies, and would be 15.9% without four-phonon scattering. Four-phonon collisions make 31% of the scattering of those that carry the heat.", "Half of the heat is carried by phonons below 146 cm⁻¹, and nine tenths below 506, in a spectrum that reaches 721 and whose widest gap runs from 648 to 691. Half is carried by free paths of over 0.54 nm, in modes that hold 6.1% of the heat capacity. Half is carried by phonons that are faster than 2.5 km/s, and half by those that live longer than 0.18 ps. These medians follow whichever modes still carry the heat, so more scattering can raise them.", "By frequency, in steps of 100 cm⁻¹ from zero, the shares of the heat are 43, 18, 8, 6, 12 and 11%, with 2% above 600. By branch, counted from the lowest at each wavevector, the first 6 carry 8, 12, 10, 2, 1 and 2%, and the other 27 together 64%.", "These are the 8 modes with the largest shares of the heat on this mesh of 845 wavevectors, each with its number of equivalent wavevectors, its frequency, speed and lifetime, and their joint share: branch 3 at q = (0, 0, 1/5), ×2, 22 cm⁻¹, 3.7 km/s, 12 ps, 4.1%; branch 3 at q = (1/13, 0, 1/5), ×8, 35 cm⁻¹, 3.8 km/s, 1.9 ps, 2.5%; branch 2 at q = (1/13, 0, 1/5), ×8, 22 cm⁻¹, 2.7 km/s, 3.3 ps, 2.2%; branch 2 at q = (1/13, 0, 0), ×4, 19 cm⁻¹, 3.0 km/s, 4.4 ps, 2.2%; branch 1 at q = (1/13, 0, 0), ×4, 13 cm⁻¹, 2.0 km/s, 8.5 ps, 1.9%; branch 3 at q = (1/13, 0, 0), ×4, 29 cm⁻¹, 4.6 km/s, 1.5 ps, 1.7%; branch 2 at q = (1/13, 1/13, 0), ×4, 19 cm⁻¹, 2.0 km/s, 7.3 ps, 1.4%; branch 1 at q = (1/13, 0, 1/5), ×8, 19 cm⁻¹, 2.1 km/s, 3.4 ps, 1.3%. The modes nearest Γ also stand for the longer waves that the mesh misses, so their shares, and those of the lowest frequencies, depend on the mesh. The four-phonon rates are sampled at random, so the lifetime and share of a mode that is scattered mostly that way can be far off.", "It would be 29% higher without four-phonon scattering, the same with one isotope of each element, and the same by relaxation times, which treat every collision as resisting the flow. Tunnelling between modes gives 58% of it, or 0.46 W/(m K), which is left out of the shares of the heat above. Our own correction for the longest sound waves, which phono3py's mesh samples poorly, gives 3% of the conductivity. In grains of 100 nm, whose walls scatter every phonon, it is 0.77 W/(m K), or 97% as much. That includes 0.46 W/(m K) of tunnelling, which was calculated again with the walls' scattering added to the modes' widths. Of the heat in those grains, tunnelling aside, half is carried below 154 cm⁻¹ and nine tenths below 507, and the lowest three branches carry 28%. With tunnelling, the conductivity within such a grain is 0.86 W/(m K) along a, 0.86 along b and 0.61 along c. Tunnelling isn't calculated again for the mean values without four-phonon scattering and with one isotope of each element, but is held at 0.46 W/(m K).", "By the fitted force constants, the lowest optical mode at Γ is 51 cm⁻¹, moving the atoms mostly along c, with 57% of its kinetic energy on Se and 36% on Ba (35% on Ba1); and the lowest mode of the waves that double the cell, at M, is 21 cm⁻¹, with 89% of its kinetic energy on O (56% on O1 and 34% on O2). Under 40 cm⁻¹ the fit can be off by tens of cm⁻¹, and can hide a weak instability. A mode can be low because its atoms are heavy, so these shares needn't show which atom is held most loosely.", "At 600 K its phonons are strongly damped. Heat then also shifts their frequencies, which is left out, and can change the value by a third or more.", "A separate calculation of its harmonic spectrum, by frozen waves, found no imaginary mode at its own wavevectors."]}, "run_times": {"this_property": ["Drawing of randomly displaced supercells: 1 s on 4 vCPUs (AMD EPYC).", "r²SCAN single point, 14 runs: from 9 s (44 atoms, 8 k-points) to 33 s (55 atoms, 18 k-points) on 16 vCPUs (AMD EPYC), summing to 3.9 min.", "r²SCAN single point, 2 runs (33 atoms, 12 k-points): 29 to 30 s each on 4 vCPUs (AMD EPYC).", "r²SCAN single point, 56 runs: from 8 s (44 atoms, 8 k-points) to 18 s (55 atoms, 12 k-points) on 16 vCPUs (AMD EPYC), summing to 12 min.", "r²SCAN single point, 12 runs (33 atoms, 12 k-points): 20 to 25 s each on 4 vCPUs (AMD EPYC), summing to 4.5 min.", "r²SCAN DFPT permittivity and Born charges with their ground state (11 atoms, 128 k-points, 432-point k-mesh for the density and further k-points of its own for the field's response): 72 s on 16 vCPUs (AMD EPYC).", "phono3py and FourPhonon, phonon Boltzmann transport with three-phonon scattering and randomly sampled four-phonon processes, after a fit of force constants to given forces (11 atoms, 845 three-phonon q-points): 3.7 min on 16 vCPUs (AMD EPYC).", "Together these used 5.8 vCPU-hours."]}}